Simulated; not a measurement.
{"formula": "Ba2SrAs4", "space_group": "Fdd2", "property": "surface energy and band edges", "of": {"face": "(0 1 0)", "termination": "BaAs, with SrAs2 at 1.51 Å beneath it as cut"}, "method": {"name": "r²SCAN+rVV10 on a slab, with HSE06 for the band edges that are marked so", "program": "dft", "known_error": "In our tests on ten faces, ionisation energies were on average 0.4 eV off in HSE06 and 0.8 in r²SCAN, and up to 1.1 and 1.7 too low (MgO), and seven faces' affinities 0.3 and 0.4 eV off on average, and up to 0.9 and 1.2; the surface energy is untested."}, "notes": ["The band edges are the crystal's own, and leave out the face's states in the gap.", "The cut breaks 12.8 Ba–As (3.32 to 3.40 Å) and 4.3 Sr–As (3.53 Å) bonds per nm², for the two new faces together.", "The slab is bare and stoichiometric. A learned potential (PET-OMat) chose its cut and starting positions, from which r²SCAN+rVV10 relaxed it, with its middle held. A reconstruction may have been missed."], "caution": "The crystal's structure or ground state is in some doubt; see the notes after the results.", "structure": {"cell": {"a": 15.409, "b": 18.753, "c": 6.078}, "sites": [["Ba", "16b", -0.0008, 0.168, 0], ["Sr", "8a", 0, 0, 0.5172], ["As", "16b", 0.0819, 0, 0.0145], ["As", "16b", 0.0943, 0.3287, 0.9967]], "relaxed_in": "r²SCAN+rVV10", "starting_structure": "a calculated one, made by putting other elements into a structure from the Materials Project or the Crystallography Open Database and relaxing it with the learned potential PET-OMat", "slab": {"atoms": 42, "thickness_A": 28.1, "surface_cell": {"a": 6.08, "b": 8.28, "gamma": 111.5}}}, "values": {"surface_energy_J_per_m2": 0.58, "ionisation_energy_eV": 3.42, "electron_affinity_eV": 2.63, "ionisation_energy_hse06_eV": 3.61, "electron_affinity_hse06_eV": 2.43, "gap_at_face_eV": 0.61, "filled_surface_states_above_valence_top_eV": 0.19, "tensile_surface_stress_averaged_over_directions_N_per_m": 0.8, "outer_atoms_move_out_from_slab_middle_A": {"As": -0.04, "Ba": 0.04}}, "ground_state": {"method": "r²SCAN+rVV10", "program": "dft", "energy_above_hull_meV_per_atom": 7, "magnetic_order": "none"}, "notes_on_the_results": {"notes": ["The remaining notes are on the crystal's structure and ground state.", "At its size, the gap in r²SCAN+rVV10 is typically 20 to 40% too narrow, by our tests, and can be under half the real one."]}, "run_times": {"this_property": ["The learned potential PET-OMat, first guess at the structure, which DFT may not use (14 atoms): 7 s on 4 vCPUs (Intel Xeon).", "The learned potential PET-OMat, screening and relaxations of candidate slabs, 3 runs (at most 128 atoms): from 38 s (1 face) to 4.8 min (15 faces) on 16 vCPUs (AMD EPYC), summing to 7.3 min.", "r²SCAN+rVV10 relaxation in a fixed cell, 2 runs (28 atoms, 12 k-points, cell with vacuum): 2.0 min (5 steps) and 2.9 min (6 steps) on 4 vCPUs (Intel Xeon).", "r²SCAN+rVV10 relaxation in a fixed cell, 5 runs (cell with vacuum): from 67 s (42 atoms, 12 k-points, 4 steps) to 5.6 min (84 atoms, 10 k-points, 6 steps) on 16 vCPUs (Intel Xeon), summing to 13 min.", "r²SCAN+rVV10 single point, 11 runs: from 15 s (28 atoms, 15 k-points, cell with vacuum) to 4.6 min (84 atoms, 21 k-points, cell with vacuum) on 16 vCPUs, summing to 24 min.", "r²SCAN+rVV10 single point, 5 runs: from 24 s (14 atoms, 75 k-points) to 78 s (28 atoms, 20 k-points, cell with vacuum) on 4 vCPUs, summing to 4.6 min.", "r²SCAN+rVV10 single point with band energies, 2 runs (42 atoms, cell with vacuum): 2.3 min (15 k-points, bands at 17 k-points) and 4.4 min (20 k-points, bands at 20 k-points) on 16 vCPUs (Intel Xeon).", "r²SCAN+rVV10 single point with band energies, 2 runs (14 atoms, bands at 1 k-point): 23 s (45 k-points) and 31 s (75 k-points) on 4 vCPUs (Intel Xeon).", "HSE06 single point with band energies (14 atoms, 45 k-points, bands at 2 k-points): 89 s on 16 vCPUs (Intel Xeon).", "HSE06 single point, 3 runs (6 k-points, cell with vacuum): from 96 s (28 atoms) to 13 min (56 atoms) on 16 vCPUs (Intel Xeon), summing to 17 min.", "Together these used 19 vCPU-hours.", "These runs were for 4 cuts of its faces together."]}}